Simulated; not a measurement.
{"formula": "LiPb(CO3)2", "space_group": "R-3", "property": "refractive index and optical absorption", "method": {"name": "r²SCAN by independent particles, moved to HSE06's gap, without excitons, local fields, phonons or spin–orbit coupling", "program": "dft", "known_error": "We have no test on magnets, and in our tests on 54 other crystals with direct gaps over 1.2 eV, it missed the refractive index measured below the gap by 3% on average."}, "notes": ["The onsets share the error of HSE06's gap. We have no test on such magnets, and in our tests on 44 magnetic insulators of 3d metals HSE06 missed the measured gap by 0.7 eV on average.", "The remaining notes are on the crystal's structure and ground state.", "r²SCAN can choose the wrong magnetic order, or give one to a crystal that really has none."], "caution": "The crystal's structure or ground state is in some doubt; see the notes after the results.", "structure": {"cell": {"a": 4.905, "c": 15.847}, "sites": [["Li", "3a", 0, 0, 0], ["Pb", "3b", 0, 0, 0.5], ["C", "6c", 0, 0, 0.254], ["O", "18f", 0.042, 0.2803, 0.7464]], "relaxed_in": "r²SCAN", "starting_structure": "a calculated one from the Alexandria database"}, "values": {"refractive_index_at_long_wavelengths": 2.35, "electronic_permittivity": 5.58, "refractive_index_at_589_nm": 1.84, "refractive_index_at_589_nm_by_polarisation": {"across c": 1.75, "along c": 2.03}, "birefringence_at_long_wavelengths": 0.44, "birefringence_at_589_nm": 0.279, "abbe_number": null, "onset_of_direct_absorption_at_1_per_μm_eV": 1.21, "onset_above_band_gap_eV": 0.31, "onset_of_direct_absorption_at_10_per_μm_eV": 1.21, "direct_absorption_at_589_nm_per_μm": 33, "efficiency_of_an_ideal_solar_cell_0.5_μm_thick_by_direct_absorption_percent": 15.0}, "ground_state": {"method": "r²SCAN", "program": "dft", "energy_above_hull_meV_per_atom": 49, "magnetic_order": "antiferromagnetic"}, "notes_on_the_results": {"notes": ["Every transition is moved up by 0.68 eV, which makes the least direct gap 1.21 eV, as in HSE06. The band gap in HSE06 is 0.91 eV, and without phonons nothing is absorbed between the two.", "The transition across r²SCAN's least direct gap is weak: its Kane energy 2|p|²/m is 0.03 eV, as a mean over polarisations (0.03 across c and 0.05 along c). The first transition at that point whose mean Kane energy is 1 eV or more lies 3.03 eV higher.", "Up to 8 eV, the mean ε₂, smoothed by 0.1 eV, has 5 peaks, of which the lowest in energy and the most prominent are 2.6 at 1.2 eV, 7.2 at 2.0 eV, 3.4 at 4.2 eV and 2.4 at 6.1 eV.", "Light of 589 nm lies above the direct gap, so the index there is the real part of a complex one, which we haven't tested and which can change fast with the wavelength. The mean index doesn't rise from 656 nm to 486, where it is 2.79 and 1.81, so it has no Abbe number.", "The mean indices, the absorption, its onsets and the efficiency are from n and k averaged over the three principal polarisations, whose permittivities are the eigenvalues of the complex tensor. The electronic permittivity is the mean of those eigenvalues in the static limit, and so needn't be the mean index squared. At 589 nm the three polarisations have indices of 1.75, 1.75 and 2.03, and coefficients 4πk/λ of 42, 42 and 16 per μm. Where the polarisations differ much, a real film or powder can be far from their mean, depending on its grains' size and orientation. Strong transitions at lower photon energies push at least one polarisation's ε₁ near or below zero there. Local fields and those transitions' lifetimes would move and weaken that resonance, so the values at this wavelength are only rough.", "Sunlight (AM1.5G) offers 52.1 mA/cm² above the band gap of 0.91 eV, of which a film 500 nm thick on a mirror, with no reflection at its front, absorbs 27.1 by direct transitions. With only the radiative loss of a perfect absorber with that gap, a film's efficiency would be 15.0%. That is as uncertain as the absorption near the edge.", "The shift exceeds the gap that it corrects, so the strength of the absorption near the edge is uncertain. Where that absorption is strong, the index is uncertain too, even at long wavelengths. In a magnet one shift for all transitions is crude, and those within an ion's own shell, which colour many such crystals, are missing. Local fields, which are strong in a molecule or a molecular ion, would lower the index most along its bonds, and can halve the birefringence, though they hardly changed a carbonate's. If p, d or f levels of Pb form a band edge, spin–orbit coupling mixes them, which can brighten a weak or forbidden transition, though not one that parity forbids.", "The remaining notes are on the crystal's structure and ground state.", "Each spin is spread over several atoms or lies between them. The spin density's absolute value adds up to 1.10 μB per formula unit, and the moments within atomic spheres, without their signs, to 0.68. The state that counts as parallel spins has a net moment of 1.00 μB per formula unit.", "In r²SCAN, a gap as narrow as this crystal's is often half the real one, or less.", "By the formula's charges, its Pb has a partly filled s shell, so in the real crystal those ions may split into two valences, and have no moments. In our tests the lowest forms of BaBiO₃, SrBiO₃ and BiO₂ had two Bi sites and no moments."]}, "run_times": {"this_property": ["HSE06 single point with band energies (20 atoms, 49 k-points, bands at 6 k-points, spin-polarised): 44 s on 16 vCPUs (Intel Xeon).", "r²SCAN single point with independent-particle optics, 2 runs (20 atoms, 256 k-points, spin-polarised): 58 s (1 k-point for the optics, 25 empty bands) and 68 min (52 empty bands, k·p interpolation between the k-points) on 4 vCPUs (Intel Xeon).", "Together these used 4.8 vCPU-hours."]}}